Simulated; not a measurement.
{"formula": "SiS2", "space_group": "P2_1/c", "property": "relaxed structure and formation energy", "method": {"name": "r²SCAN+rVV10", "program": "dft", "known_error": "On layered crystals in our tests, it missed measured formation enthalpies by 0.08 eV per atom and volumes by 1.9% on average. Its competing phases and elements may have used any of our builds. Put on one zero, their energies agreed within 0.13 meV per atom in nine of ten, but about one magnetic run in fifty ended in another state."}, "notes": ["A learned potential took the relaxation's first steps, and DFT finished it. No distortion of lower symmetry was looked for, except any that an order of spins or orbitals brings, so the crystal may be unstable against one.", "The hull is built from a list of measured and predicted phases of these elements, in the same method. Most of those were relaxed by a learned potential and then loosely by DFT, which in a few left the potential's cell as it was.", "A label such as Si1 counts that element's sites, in the structure's order.", "A crystal with this formula and space group has been made, but this one began from another, predicted structure, and needn't have the same arrangement of atoms.", "The formation energy is relative to diamond Si and orthorhombic S₈.", "The gap in r²SCAN+rVV10 is typically 20 to 30% too narrow, by our tests."], "structure": {"cell": {"a": 6.526, "b": 15.585, "c": 11.505, "beta": 90.95}, "sites": [["Si", "4e", 0.1611, 0.1574, 0.2836], ["Si", "4e", 0.1665, 0.5064, 0.2888], ["Si", "4e", 0.3351, 0.1485, 0.7246], ["Si", "4e", 0.3371, 0.6959, 0.219], ["S", "4e", 0.0869, 0.6765, 0.1001], ["S", "4e", 0.1551, 0.032, 0.2091], ["S", "4e", 0.1663, 0.2479, 0.1458], ["S", "4e", 0.223, 0.1064, 0.8891], ["S", "4e", 0.2808, 0.0353, 0.6247], ["S", "4e", 0.3306, 0.6124, 0.3655], ["S", "4e", 0.3439, 0.6752, 0.7807], ["S", "4e", 0.4182, 0.1716, 0.3984]], "relaxed_in": "r²SCAN+rVV10", "before_relaxation": {"source": "a guess, made by putting other elements into another crystal's structure, and relaxing or resizing it with learned potentials", "space_group": "P2_1/c", "cell": {"a": 6.604, "b": 15.773, "c": 12.268, "beta": 91.21}, "sites": [["Si", "4e", 0.1495, 0.1585, 0.2848], ["Si", "4e", 0.1726, 0.5055, 0.2825], ["Si", "4e", 0.3279, 0.151, 0.7255], ["Si", "4e", 0.3495, 0.694, 0.2158], ["S", "4e", 0.0962, 0.6779, 0.1066], ["S", "4e", 0.1437, 0.0344, 0.2147], ["S", "4e", 0.1549, 0.2471, 0.154], ["S", "4e", 0.2211, 0.1055, 0.8789], ["S", "4e", 0.2784, 0.0401, 0.6292], ["S", "4e", 0.3458, 0.6089, 0.351], ["S", "4e", 0.3556, 0.6797, 0.7786], ["S", "4e", 0.405, 0.1732, 0.393]]}}, "values": {"formation_energy_eV_per_atom": -0.75, "energy_above_hull_meV_per_atom": 0, "cohesive_energy_eV_per_atom": 4.41, "band_gap_eV": 3.44, "gap_is_direct": true, "least_direct_gap_eV": 3.44, "density_g_per_cm3": 2.09, "volume_Å3_per_atom": 24.37, "magnetic_order": "none", "dimensions_of_bonding": 2, "is_polar": false, "nearest_neighbours_Å": {"Si–S": 2.12}, "neighbours": {"Si1, Si2, Si3 and Si4": "4 S at 2.12 to 2.15 Å [SiS₄ tetrahedron, angles 98 to 116°]", "S1, S2, S3, S4, S5, S6, S7 and S8": "2 Si at 2.12 to 2.15 Å (80 to 102° apart)"}, "shortest_distances_of_other_pairs_Å": {"Si–Si": 2.76}, "lowest_mixture_of_other_formulas": [{"formula": "SiS", "space_group": "Pmna", "share_of_atoms": 0.667, "formation_energy_eV_per_atom": -0.44, "structure_is_from": "the Materials Project"}, {"formula": "S", "share_of_atoms": 0.333}], "energy_above_that_mixture_meV_per_atom": -457}, "measured": ["Measured on SiS2 (Ibam): cohesive energy 4.21 eV per atom (heats of formation).", "Measured on SiS2 (orthorhombic, Ibam): density 2.02 g/cm³.", "Measured on SiS2 (Ibam): density 2020 kg/m³, or 2.02 g/cm³ (298 K).", "Measured on SiS2 (Ibam): density 2020 kg/m³ (298 K).", "Measured on SiS2 (Ibam): formation enthalpy -250 kJ/mol (298 K, thermochemical tables).", "Measured on SiS2 (Ibam): formation enthalpy -250.6 kJ/mol, or -0.8658 eV/atom (298 K).", "Measured on SiS2 (Ibam): formation enthalpy -250.6 kJ/mol (298 K).", "Measured on SiS2 (I-42d): volume 21.34 Å³/atom (diffraction)."], "notes_on_the_results": {"notes": ["Through their 4 S, Si1 and Si4 each share corners with 4 Si (Si–S–Si 99 to 102°). Through their 4 S, Si2 and Si3 each share an edge with 1 Si, and corners with 2 Si (Si–S–Si 99 to 101°).", "The strongest bonds, judged by their lengths, form layers, and the shortest contact between those is S–S at 3.46 Å.", "Another structure of this formula, a measured one (COD 1010272) in space group Ibam, whose strongest bonds, judged by their lengths, form chains, lies 4 meV per atom above the crystal, which counts as a tie, and has nearly the same volume.", "The relaxed crystal is itself among the listed phases, one built by analogy with a form of GeS₂.", "No moments survive from a start with parallel spins.", "The band gap is direct, at a point near k = (0.01, 0, −0.35). Here k is in the reciprocal axes of the conventional cell."]}, "run_times": {"relaxation_and_ground_state": ["The learned potential PET-MAD, first guess at the structure, which DFT may not use (48 atoms): 16 s on 4 vCPUs (AMD EPYC).", "r²SCAN+rVV10 single point (48 atoms, 8 k-points, spin-polarised): 23 s on 16 vCPUs (AMD EPYC).", "r²SCAN+rVV10 relaxation, 3 runs (48 atoms): from 10 s (8 k-points, 2 steps) to 24 s (8 k-points, 8 steps) on 16 vCPUs (AMD EPYC), summing to 54 s.", "r²SCAN+rVV10 single point with band energies, 3 runs (48 atoms, 8 k-points): from 19 s (bands at 17 k-points) to 38 s (bands at 35 k-points) on 16 vCPUs (AMD EPYC), summing to 77 s.", "Together these used 42 vCPU-minutes."]}}